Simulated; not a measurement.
{"material": "amorphous Si₅₈H₄₂ at 1.839 g/cm³", "nominal_atomic_percent": {"H": 42.0, "Si": 58.0}, "how_its_cells_were_made": "Learned potentials (NEPs) cooled 6 melts of about 143 atoms (starting temperature 2100 to 2500 K) at 4.6 to 22 K/ps, at the stated density. Of several coolings of each, the amorphous one of lowest energy was annealed by the learned potential PET-MAD. The amorphous ones were 6 from NEP89. VASP, in r²SCAN+rVV10 without spin, then relaxed each glass's atoms at 0 K. Springs hindered gas molecules from forming while it was hot. The density is an input. So fast a quench leaves far more dangling bonds than a real film has, and the composition may really crystallise or unmix.", "cell": "Number 3 of 6. One cell's values scatter about the glass's.", "atoms_in_the_cell": {"H": 60, "Si": 83}, "structure": {"method": "A learned potential's quench, last relaxed in r²SCAN+rVV10 by our DFT code.", "cubic_cell_side_angstrom": 12.926, "positions_angstrom": {"H": [[10.98, 3.18, 9.74], [6.0, 11.41, 0.95], [5.97, 4.59, 1.26], [12.26, 10.33, 10.15], [1.68, 11.14, 3.85], [1.51, 12.37, 8.2], [1.74, 2.89, 10.33], [5.94, 11.54, 10.78], [9.31, 11.62, 8.05], [12.71, 2.33, 12.82], [8.88, 0.59, 0.73], [2.0, 0.07, 4.77], [0.24, 0.47, 1.82], [1.93, 8.84, 12.18], [9.44, 1.87, 10.86], [5.01, 4.1, 5.58], [9.7, 7.12, 7.81], [4.65, 5.82, 12.88], [6.62, 8.06, 7.4], [0.34, 1.46, 3.99], [7.86, 3.47, 12.02], [7.27, 10.3, 8.05], [10.09, 10.49, 10.69], [5.23, 10.28, 3.93], [12.27, 0.73, 12.61], [5.59, 0.18, 2.15], [1.02, 10.23, 7.75], [7.44, 12.39, 8.05], [3.79, 11.55, 9.61], [11.87, 1.49, 5.66], [0.87, 9.21, 5.6], [8.09, 9.77, 5.81], [3.98, 10.97, 1.29], [4.88, 12.11, 4.17], [1.75, 0.84, 11.89], [7.7, 0.15, 11.33], [2.82, 0.85, 9.65], [10.71, 8.85, 9.2], [7.72, 10.47, 10.59], [8.19, 8.33, 9.13], [5.23, 2.52, 1.95], [12.09, 8.67, 7.26], [8.13, 11.47, 4.16], [12.66, 11.6, 5.24], [11.7, 12.54, 8.26], [4.75, 11.13, 7.48], [11.0, 5.29, 7.12], [11.12, 5.88, 9.64], [0.6, 3.37, 4.65], [12.03, 2.56, 2.24], [4.98, 9.42, 6.85], [4.08, 3.92, 0.01], [3.25, 9.82, 5.28], [10.38, 12.89, 11.36], [12.73, 7.47, 9.56], [9.74, 9.12, 7.04], [12.63, 1.44, 10.03], [4.55, 3.61, 3.36], [2.56, 1.75, 1.04], [2.61, 2.13, 3.6]], "Si": [[9.92, 5.8, 10.54], [2.5, 4.53, 2.33], [4.96, 1.24, 12.15], [8.24, 1.73, 1.46], [3.64, 8.97, 6.43], [10.7, 11.72, 7.53], [2.04, 6.8, 12.36], [7.39, 2.26, 7.15], [4.66, 3.5, 11.63], [11.91, 10.19, 2.19], [5.7, 3.72, 4.31], [8.47, 5.24, 5.56], [10.55, 9.47, 4.04], [2.5, 6.16, 10.25], [4.74, 6.55, 9.68], [11.17, 6.2, 1.38], [2.61, 0.44, 8.23], [1.27, 5.4, 7.45], [4.06, 7.11, 0.38], [8.88, 9.94, 11.34], [7.29, 5.28, 1.4], [5.24, 8.8, 10.16], [9.55, 1.5, 7.55], [2.8, 0.69, 0.01], [4.92, 0.35, 5.1], [7.03, 5.57, 3.73], [11.16, 2.64, 6.32], [3.48, 6.75, 2.54], [5.66, 8.56, 12.47], [12.38, 1.23, 2.83], [2.64, 11.42, 0.84], [5.36, 7.16, 3.86], [1.37, 4.87, 0.39], [10.47, 0.07, 3.51], [0.33, 7.28, 0.97], [4.61, 12.59, 7.33], [6.2, 9.3, 3.35], [6.81, 1.76, 4.93], [11.3, 7.37, 4.8], [2.8, 1.34, 4.84], [0.62, 7.95, 4.83], [8.85, 1.77, 3.71], [6.22, 5.16, 10.92], [2.9, 3.87, 10.13], [1.08, 7.25, 8.82], [1.63, 8.2, 2.72], [1.29, 10.52, 2.55], [9.98, 3.72, 4.6], [5.94, 1.37, 1.33], [10.17, 6.43, 6.6], [2.08, 9.27, 8.16], [7.19, 4.57, 7.44], [11.39, 12.49, 12.39], [10.95, 9.43, 7.85], [6.97, 8.94, 8.55], [5.02, 5.57, 7.56], [9.45, 2.6, 9.56], [11.16, 11.49, 5.22], [11.43, 5.35, 3.53], [2.01, 10.31, 11.83], [9.02, 7.63, 11.57], [3.23, 4.1, 7.86], [10.61, 4.73, 12.57], [2.13, 2.28, 6.9], [9.95, 8.11, 0.69], [12.64, 3.66, 12.17], [11.99, 9.03, 0.17], [10.38, 11.8, 1.49], [0.11, 3.4, 7.55], [8.23, 9.98, 4.34], [8.82, 10.19, 0.75], [6.34, 0.05, 10.72], [12.65, 2.93, 9.88], [1.84, 6.09, 5.37], [6.53, 10.03, 1.13], [8.64, 3.69, 0.35], [4.07, 6.79, 5.78], [12.63, 10.66, 11.56], [3.33, 10.17, 9.92], [8.13, 4.58, 9.59], [6.45, 0.53, 8.43], [0.77, 4.64, 3.88], [7.09, 6.72, 12.47]]}}, "density": {"method": "It's an input.", "g_per_cm3": 1.84}, "pressure": {"method": "The static pressure at that density, in r²SCAN+rVV10 by our DFT code.", "known_error": "It was within 1.5 GPa of VASP's in 19 films. It depends on the quench, and isn't a prediction of a deposited film's stress.", "gpa": 1.9}, "thermal_conductivity": {"method": "Calculated by the harmonic theory of Allen and Feldman, in r²SCAN+rVV10 without spin, by our plane-wave PAW DFT code. That relaxed the cell's atoms again at its volume, to 0.003 eV/Å, and found its force constants by perturbation theory, at 500 eV and the k-point (¼, ¼, ¼). They were interpolated to 4×4×4 wavevectors, with the long-ranged forces of the Born charges. A mode's diffusivity sums its couplings to the others by the heat flux, and we gave that sum's delta function a Gaussian's standard deviation of 1.1 meV, which is four spacings of the lower half of the modes. The modes have Bose–Einstein statistics, and the structure is frozen at every temperature. Anharmonicity, the long free paths of sound waves, any electrons' heat and a film's interfaces are left out.", "known_error": "It failed its check, and can read far too low. For 17 films of silicon nitride, silicon and carbon at room temperature, it gave a median 0.7 of the measured value, and 0.4 to 1.0 for eight in ten. It told them apart no better than one constant does. Hydrogenated silicon came out at a third of the measured value, and a bulk diamond-like carbon at under a tenth. Three carbon films read 0.8 to 1.5 at room temperature, and 0.4 to 0.9 at 100 K.", "at_300_k_w_per_m_k": 0.46, "along_x_y_and_z_at_300_k_w_per_m_k": [0.52, 0.409, 0.45], "by_temperature_w_per_m_k": {"100 K": 0.283, "150 K": 0.358, "200 K": 0.406, "250 K": 0.438, "300 K": 0.46, "400 K": 0.486, "500 K": 0.5, "600 K": 0.509}}, "dielectric_response": {"method": "Perturbation theory in r²SCAN+rVV10 by our DFT code, on a shifted 2×2×2 mesh, with the ions' part from the harmonic modes at Γ. One soft mode can dominate that part in a cell.", "known_error": "These weren't checked against measurements, and defect levels in a quenched cell's gap can inflate them. In 16 cells the electronic constant was a median 7% above that of a method in VASP, and the static one 11%.", "electronic_dielectric_constant": 8.66, "static_dielectric_constant": 10.7, "mean_born_charges_e": {"H": -0.56, "Si": 0.4}}, "run_times": ["r²SCAN+rVV10 relaxation, perturbation theory with a field and Allen–Feldman sums in our DFT code (143 atoms): 2,708 s on 16 vCPUs (AMD EPYC)."]}